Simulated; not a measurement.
{"material": "amorphous Si₅₉B₃₀Ca₆Ba₅ oxynitride with 8% N", "family": "silicate glasses and oxynitrides", "design": {"base": "Si", "second": "B", "second_percent": 30, "third": "Ba", "third_percent": 5, "fourth": "Ca", "fourth_percent": 6, "nitrogen": 8}, "nominal_atomic_percent": {"B": 11.22, "Ba": 1.87, "Ca": 2.24, "N": 5.01, "O": 57.58, "Si": 22.07}, "method": "One cell of this glass, which learned potentials quenched from the melt and DFT then relaxed. One cell's values scatter about the glass's. Springs kept the hot anions from pairing. So fast a quench leaves more disorder than a real glass has, and the composition may really crystallise or unmix. VASP then calculated the cells in r²SCAN+rVV10 at one k-point, without spin. A cell counts as relaxed if no force is over 0.15 eV/Å. A learned potential proposes how the ions follow a strain or a field, and directions in which it slides are pinned. That can leave one cell's modulus a fifth too high. The moduli are Voigt's averages, an upper bound. Neighbours are counted within 1.32 times the cation's usual distance to its three nearest anions, and their means are over the cations. The mean bond length averages each kind of bond's median. The formation energy is from the elements' crystals and molecules, whose runs had their own cutoff and k-meshes, with no correction. The electrons' responses are plain r²SCAN's. The spectrum is of independent electrons on a finer mesh, with the empty bands raised by HSE06's shift. Tauc's line is fitted where α is 30,000 to 200,000 per cm, and no gap is given where it ends well below the cells' lowest transitions. The index is at 633 nm, from ε∞ in a finite field, with that spectrum's dispersion.", "check_against_measurements": {"summary": "Against measurements on dense films and bulk glasses of oxides and oxynitrides, this method's mean error, and its root-mean-square error in a change, were: density 1% low and 5% (45 cases); Young's modulus 18% low and 21% (29 cases); index 1% high and 3% (34 cases); dielectric constant κ 3% low and 37% (76 cases); Tauc gap 13% low and 23% (31 cases, and 1 with no value). Over amorphous materials of all sorts, they were 1% high and 2% for 50 bond lengths, and 1% high and 13% for 53 coordination numbers. No formation energy or thermal conductivity was compared.", "properties": {"density": {"bar": "met", "least_change_taken_as_resolved": "12%"}, "Young's modulus": {"bar": "missed, with an error in a change of 21% (23% among films), against a bar of 11% and 64% for predicting no change", "least_change_taken_as_resolved": "26%"}, "refractive index": {"bar": "missed, with an error in a change of 4.1% among films, against a bar of 3.5% and 19% for predicting no change", "least_change_taken_as_resolved": "7%"}, "dielectric constant κ": {"bar": "missed, with an error in a change of 37% (45% among films), against a bar of 15% and 90% for predicting no change", "least_change_taken_as_resolved": "57%"}, "Tauc gap": {"bar": "missed, with an error in a change of 23%, against a bar of 9% and 39% for predicting no change", "least_change_taken_as_resolved": "26%"}, "mean bond length": {"bar": "missed, with an error in a change of 2.7% among films, against a bar of 2% and 22% for predicting no change", "least_change_taken_as_resolved": "4%"}, "mean coordination number": {"bar": "missed, with an error in a change of 13% (15% among films), against a bar of 10% and 69% for predicting no change", "least_change_taken_as_resolved": "17%"}}}, "caution": "Some of these results are doubtful; see the notes after them.", "atoms_in_the_cell": {"B": 11, "Ba": 2, "Ca": 3, "N": 5, "O": 58, "Si": 22}, "density_g_per_cm3": 2.601, "mean_coordination": 3.974, "mean_bond_length_angstrom": 1.803, "formation_energy_ev_per_atom": -2.733, "static_dielectric_constant": 6.646, "refractive_index": 1.574, "tauc_gap_ev": 5.541, "electronic_dielectric_constant": 2.439, "hse06_gap_between_levels_at_gamma_ev": 4.81, "failures": ["It gave no elastic constants. They came out unstable, which this method's noise can cause."], "structure_from_the_learned_potential": {"cubic_cell_side_angstrom": 11.126, "positions_angstrom": {"B": [[9.768, 9.856, 8.037], [4.844, 4.118, 5.112], [5.429, 4.203, 0.447], [6.748, 5.379, 3.829], [5.213, 7.13, 2.894], [9.724, 3.169, 7.051], [0.809, 1.489, 8.067], [2.788, 6.687, 3.432], [8.865, 5.76, 2.758], [0.792, 10.295, 6.847], [0.064, 3.474, 2.997]], "Ba": [[6.029, 7.487, 6.073], [3.962, 2.923, 8.592]], "Ca": [[7.584, 2.326, 2.811], [8.604, 10.313, 5.483], [1.231, 3.796, 6.021]], "N": [[10.382, 2.69, 5.933], [1.677, 9.548, 5.988], [5.924, 4.721, 4.728], [3.79, 3.375, 5.476], [3.933, 10.314, 0.926]], "O": [[7.97, 0.809, 1.41], [6.441, 6.632, 3.297], [9.713, 6.552, 3.448], [1.786, 10.1, 3.467], [3.171, 6.518, 9.368], [3.641, 8.991, 8.388], [1.38, 10.597, 10.97], [5.742, 5.902, 8.166], [4.67, 5.26, 0.011], [2.357, 7.102, 6.993], [8.352, 6.062, 8.157], [1.964, 5.432, 0.238], [5.528, 8.417, 10.867], [1.646, 2.543, 7.981], [10.627, 6.378, 9.438], [10.921, 8.503, 0.047], [8.582, 7.938, 5.456], [5.704, 10.447, 9.173], [6.788, 4.224, 0.697], [10.747, 1.489, 8.777], [0.136, 7.149, 5.532], [4.354, 0.182, 7.213], [10.401, 9.08, 4.066], [3.364, 7.568, 0.677], [0.19, 4.16, 1.772], [1.203, 8.314, 8.992], [1.741, 6.132, 2.794], [8.192, 1.344, 9.936], [10.032, 2.708, 3.181], [8.858, 5.736, 1.403], [6.941, 8.204, 8.726], [5.202, 8.342, 2.334], [4.095, 6.373, 3.127], [9.944, 10.977, 10.838], [7.26, 6.375, 10.5], [4.863, 2.959, 0.598], [10.644, 9.773, 6.973], [10.903, 0.45, 4.385], [2.681, 1.578, 0.703], [3.346, 0.364, 9.591], [9.743, 8.854, 8.926], [5.339, 1.175, 5.069], [2.89, 3.901, 1.994], [8.994, 4.481, 10.188], [4.163, 9.922, 4.963], [1.024, 3.585, 3.893], [10.88, 10.397, 1.947], [8.887, 10.91, 7.964], [6.505, 10.044, 6.078], [7.982, 4.889, 3.442], [2.693, 0.928, 4.953], [2.598, 7.514, 4.504], [7.656, 9.942, 10.763], [1.214, 0.3, 7.436], [10.257, 4.318, 7.733], [8.652, 2.521, 7.682], [8.439, 1.221, 4.561], [4.207, 1.978, 2.979]], "Si": [[11.089, 10.104, 0.393], [8.378, 0.232, 0.017], [4.203, 10.504, 8.621], [1.595, 7.839, 5.738], [9.57, 5.269, 8.859], [3.945, 1.91, 4.594], [6.971, 6.557, 8.903], [3.324, 6.212, 10.955], [9.13, 1.306, 8.633], [1.637, 4.881, 1.744], [3.607, 2.543, 1.586], [0.169, 10.299, 3.466], [2.617, 10.422, 4.824], [8.007, 5.189, 0.146], [10.894, 7.95, 9.654], [5.202, 10.88, 5.841], [2.875, 0.056, 0.078], [4.463, 8.791, 0.922], [6.508, 9.252, 9.911], [2.612, 7.736, 8.474], [9.938, 1.81, 4.596], [9.919, 7.623, 4.668]]}}, "structure_relaxed_by_dft": {"cubic_cell_side_angstrom": 11.078, "positions_angstrom": {"B": [[9.707, 9.82, 7.977], [4.848, 4.119, 5.1], [5.387, 4.246, 0.47], [6.753, 5.341, 3.835], [5.226, 7.11, 2.903], [9.632, 3.166, 6.975], [0.815, 1.528, 8.007], [2.81, 6.647, 3.435], [8.879, 5.668, 2.767], [0.808, 10.269, 6.814], [0.069, 3.357, 2.948]], "Ba": [[6.077, 7.431, 6.087], [4.096, 3.032, 8.389]], "Ca": [[7.442, 2.232, 2.819], [8.599, 10.224, 5.415], [1.206, 3.783, 5.948]], "N": [[10.299, 2.688, 5.867], [1.691, 9.514, 5.96], [5.961, 4.705, 4.78], [3.779, 3.371, 5.432], [3.938, 10.349, 0.944]], "O": [[7.85, 0.773, 1.364], [6.456, 6.605, 3.307], [9.74, 6.424, 3.486], [1.796, 10.024, 3.432], [3.204, 6.593, 9.393], [3.585, 9.039, 8.371], [1.384, 10.556, 10.898], [5.655, 5.645, 8.269], [4.665, 5.355, 0.133], [2.405, 7.078, 6.994], [8.234, 6.0, 8.117], [1.935, 5.479, 0.257], [5.473, 8.385, 10.868], [1.647, 2.585, 7.905], [10.517, 6.348, 9.4], [10.841, 8.489, 0.038], [8.584, 7.854, 5.453], [5.691, 10.402, 9.138], [6.746, 4.223, 0.757], [10.676, 1.521, 8.689], [0.186, 7.087, 5.546], [4.381, 0.232, 7.17], [10.389, 8.976, 4.022], [3.296, 7.619, 0.77], [0.187, 4.129, 1.773], [1.149, 8.279, 8.926], [1.731, 6.086, 2.845], [8.103, 1.327, 9.851], [9.961, 2.629, 3.118], [8.88, 5.68, 1.41], [6.764, 8.075, 8.685], [5.194, 8.344, 2.378], [4.11, 6.334, 3.104], [9.896, 10.974, 10.773], [7.255, 6.354, 10.505], [4.794, 3.001, 0.514], [10.61, 9.747, 6.935], [10.832, 0.395, 4.391], [2.612, 1.603, 0.732], [3.356, 0.453, 9.559], [9.647, 8.807, 8.854], [5.352, 1.172, 5.002], [2.891, 3.926, 1.99], [8.919, 4.416, 10.134], [4.177, 9.872, 4.942], [1.046, 3.366, 3.84], [10.824, 10.383, 1.931], [8.826, 10.874, 7.883], [6.511, 9.991, 6.046], [7.964, 4.817, 3.425], [2.708, 0.92, 4.873], [2.645, 7.486, 4.504], [7.659, 9.837, 10.662], [1.234, 0.322, 7.404], [10.165, 4.31, 7.663], [8.549, 2.526, 7.611], [8.371, 1.175, 4.527], [4.263, 2.03, 2.93]], "Si": [[11.037, 10.089, 0.375], [8.309, 0.211, 11.055], [4.192, 10.533, 8.59], [1.638, 7.804, 5.735], [9.481, 5.23, 8.81], [3.951, 1.921, 4.539], [6.862, 6.433, 8.922], [3.308, 6.272, 10.978], [9.062, 1.312, 8.557], [1.619, 4.88, 1.744], [3.587, 2.567, 1.554], [0.177, 10.224, 3.441], [2.631, 10.367, 4.784], [7.991, 5.145, 0.181], [10.796, 7.919, 9.602], [5.215, 10.842, 5.803], [2.862, 0.107, 0.074], [4.434, 8.815, 0.982], [6.447, 9.175, 9.871], [2.598, 7.758, 8.467], [9.872, 1.77, 4.552], [9.926, 7.531, 4.666]]}}, "notes_on_the_results": {"known_limit": "Over the 6 cells of amorphous Si₅₉B₃₀Ca₆Ba₅ oxynitride with 8% N, 5 of the 66 B atoms have only two neighbours. The learned potential's fast quench often leaves such atoms, so boron's coordination here, and the properties that depend on it, needn't be a real glass's."}, "run_times": ["melt and quench on the learned potential PET-MAD-S 1.6 (with VASP's single points, to correct its pressure), 6 runs (99 to 101 atoms): 5,141 to 7,441 s each on 4 vCPUs (AMD EPYC, Intel Xeon).", "r²SCAN+rVV10 relaxation in VASP, 6 runs (99 to 101 atoms): 259 to 1,648 s each on 16 vCPUs (AMD EPYC, Intel Xeon).", "r²SCAN response to a field in VASP, 4 runs (99 to 101 atoms): 1,731 to 2,262 s each on 16 vCPUs (AMD EPYC).", "r²SCAN+rVV10 force constants in VASP, 4 runs (99 to 101 atoms): 600 to 672 s each on 16 vCPUs (AMD EPYC).", "r²SCAN+rVV10 elastic constants in VASP, 5 runs (99 atoms): 709 to 1,390 s each on 16 vCPUs (AMD EPYC, Intel Xeon).", "HSE06 levels in VASP, 4 runs (99 to 101 atoms): 162 to 243 s each on 16 vCPUs (AMD EPYC, Intel Xeon).", "r²SCAN optical spectrum in VASP, 4 runs (99 to 101 atoms): 506 to 793 s each on 16 vCPUs (AMD EPYC, Intel Xeon).", "r²SCAN+rVV10 elastic constants in VASP, with no result: 905 s on 16 vCPUs (AMD EPYC).", "r²SCAN response to a field in VASP (again, by damped steps, as the Born charges had missed their sum rule) (99 atoms): 1,282 s on 16 vCPUs (Intel Xeon)."]}